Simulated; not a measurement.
{"formula": "C16H16Np", "space_group": "P2_1/c", "property": "electric field gradients and quadrupole couplings", "method": {"name": "r²SCAN+rVV10", "program": "dft", "known_error": "In our tests on 74 crystals, none a known magnet or with a U, 83 quadrupole couplings lay typically 10% from the measured ones, but small ones can be far off, and in four salts with nearly degenerate d orbitals Fe's Mössbauer splittings were mostly 1.6 to 3 times too large."}, "notes": ["The gradients are for atoms at rest. Vzz is the tensor's principal value of largest size. A coupling is the size of eQVzz/h, for the isotope's tabulated quadrupole moment Q (Stone, IAEA, INDC(NDS)-0833, 2021). A site's number counts its element's sites in the structure's order.", "Spin–orbit coupling is left out, which can move the gradients at and beside Np. In our tests it moved some heavy elements' by next to nothing, and Bi's in Bi₂Se₃ by over half.", "The gradients are those of the magnetic state, whose order, uneven filling of the orbitals or slight distortion can give a site a gradient or an asymmetry that the structure's symmetry forbids. Where it makes a site's atoms differ, the largest is given. An NQR line leaves out the hyperfine field of that order, which would split it.", "Our tests had no ²H. Where water or a CH₃, NH₃ or NH₄ group turns, a measured coupling is an average, and can be far smaller.", "The remaining notes are on the crystal's structure and ground state.", "A partly filled 5f shell has several states in r²SCAN, and a calculation can end in one that is up to 0.1 eV per atom above the lowest, with another gap and another ranking of the magnetic orders.", "The ground state's moments on neptunium are the spins alone, without the orbital moments that spin–orbit coupling brings. The real moments on neptunium, and their order, may be quite different, or they may vanish.", "r²SCAN puts the filled 5f levels of neptunium too high and the empty ones too low, so the real gap may be much wider than r²SCAN's.", "With spin–orbit coupling a gap in r²SCAN+rVV10 is usually too narrow, so it needn't be nearer the real one than the gap without.", "r²SCAN+rVV10 can choose the wrong magnetic order, or give one to a crystal that really has none."], "caution": "The crystal's structure or ground state is in some doubt; see the notes after the results.", "values": {"sites": {"Np": {"Vzz_1e21_V_per_m2": null}, "C1": {"Vzz_1e21_V_per_m2": 1.62, "asymmetry": 0.25}, "C2": {"Vzz_1e21_V_per_m2": 1.6, "asymmetry": 0.29}, "C3": {"Vzz_1e21_V_per_m2": 1.38, "asymmetry": 0.18}, "C4": {"Vzz_1e21_V_per_m2": 1.52, "asymmetry": 0.24}, "C5": {"Vzz_1e21_V_per_m2": 1.51, "asymmetry": 0.11}, "C6": {"Vzz_1e21_V_per_m2": 1.4, "asymmetry": 0.14}, "C7": {"Vzz_1e21_V_per_m2": 1.55, "asymmetry": 0.1}, "C8": {"Vzz_1e21_V_per_m2": 1.42, "asymmetry": 0.03}, "H1": {"Vzz_1e21_V_per_m2": 2.82, "asymmetry": 0.11, "Vzz_axis": "towards a neighbouring C", "isotope": "2H", "quadrupole_coupling_size_MHz": 0.195, "highest_NQR_line_MHz": 0.152}, "H2": {"Vzz_1e21_V_per_m2": 2.83, "asymmetry": 0.11, "Vzz_axis": "towards a neighbouring C", "isotope": "2H", "quadrupole_coupling_size_MHz": 0.195, "highest_NQR_line_MHz": 0.152}, "H3": {"Vzz_1e21_V_per_m2": 2.89, "asymmetry": 0.11, "Vzz_axis": "towards a neighbouring C", "isotope": "2H", "quadrupole_coupling_size_MHz": 0.2, "highest_NQR_line_MHz": 0.156}, "H4": {"Vzz_1e21_V_per_m2": 2.84, "asymmetry": 0.11, "Vzz_axis": "towards a neighbouring C", "isotope": "2H", "quadrupole_coupling_size_MHz": 0.196, "highest_NQR_line_MHz": 0.152}, "H5": {"Vzz_1e21_V_per_m2": 2.84, "asymmetry": 0.1, "Vzz_axis": "towards a neighbouring C", "isotope": "2H", "quadrupole_coupling_size_MHz": 0.196, "highest_NQR_line_MHz": 0.152}, "H6": {"Vzz_1e21_V_per_m2": 2.8, "asymmetry": 0.11, "Vzz_axis": "towards a neighbouring C", "isotope": "2H", "quadrupole_coupling_size_MHz": 0.194, "highest_NQR_line_MHz": 0.151}, "H7": {"Vzz_1e21_V_per_m2": 2.85, "asymmetry": 0.11, "Vzz_axis": "towards a neighbouring C", "isotope": "2H", "quadrupole_coupling_size_MHz": 0.197, "highest_NQR_line_MHz": 0.153}, "H8": {"Vzz_1e21_V_per_m2": 2.88, "asymmetry": 0.11, "Vzz_axis": "towards a neighbouring C", "isotope": "2H", "quadrupole_coupling_size_MHz": 0.199, "highest_NQR_line_MHz": 0.155}}}, "structure": {"cell": {"a": 6.94, "b": 8.605, "c": 11.573, "beta": 117.48}, "sites": [["Np", "2a", 0, 0, 0], ["C", "4e", 0.0541, 0.0162, 0.7878], ["C", "4e", 0.0992, 0.7004, 0.0303], ["C", "4e", 0.1275, 0.2094, 0.5162], ["C", "4e", 0.1721, 0.5222, 0.7564], ["C", "4e", 0.2356, 0.0927, 0.8857], ["C", "4e", 0.2669, 0.2055, 0.9815], ["C", "4e", 0.2811, 0.7256, 0.63], ["C", "4e", 0.3108, 0.6091, 0.7225], ["H", "4e", 0.1, 0.5758, 0.2411], ["H", "4e", 0.142, 0.6263, 0.9697], ["H", "4e", 0.2145, 0.1411, 0.604], ["H", "4e", 0.2575, 0.0671, 0.3284], ["H", "4e", 0.3878, 0.0453, 0.8962], ["H", "4e", 0.4376, 0.2246, 0.0486], ["H", "4e", 0.4319, 0.743, 0.129], ["H", "4e", 0.4781, 0.5696, 0.7738]], "relaxed_in": "r²SCAN+rVV10", "starting_structure": "a measured one from the Crystallography Open Database"}, "ground_state": {"method": "r²SCAN+rVV10", "program": "dft", "energy_above_hull_meV_per_atom": 167, "magnetic_order": "ferromagnetic", "kind_of_order_is_decided_in_this_method": false}, "notes_on_the_results": {"notes": ["In 10²¹ V/m², Vzz comes out as −12.9 (asymmetry 0.58) at Np. That isn't given as a value, since the f shell may be partly filled, and this calculation can't be relied on for which of its orbitals are filled.", "The remaining notes are on the crystal's structure and ground state.", "Its volume ends 5% smaller than in the measured structure from which it began. The calculation leaves out thermal and zero-point expansion.", "The magnetic order is undecided, since the lowest states are too close to rank with confidence.", "The gap depends on the order: in r²SCAN+rVV10 and on the same k-points, another state, with opposed spins and no net moment, has a gap that is 0.08 eV wider."]}, "run_times": {"this_property": ["r²SCAN+rVV10 single point with electric field gradients (66 atoms, 72 k-points, spin-polarised): 17 min on 16 vCPUs (Intel Xeon)."]}}